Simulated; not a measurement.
{"formula": "TeSe5", "space_group": "C2", "property": "electronic permittivity and Born charges", "method": {"name": "HSE06 perturbation theory, with the ions held, on the structure from r²SCAN+rVV10", "program": "dft", "known_error": "In our tests of HSE06 on 19 crystals without moments, the electronic permittivity was typically 2% from the measured one, and at worst 35% too low."}, "notes": ["The structure's stability wasn't tested in HSE06.", "The values leave out spin–orbit coupling.", "The remaining notes are on the crystal's structure and ground state.", "Without spin–orbit coupling, a narrow gap in r²SCAN+rVV10 of a compound of Sb, Te, Hg or Tl can be too wide as well as too narrow."], "caution": "Some of these results are doubtful; see the notes after them.", "structure": {"cell": {"a": 7.541, "b": 4.278, "c": 10.382, "beta": 90.66}, "sites": [["Te", "2a", 0, 0, 0], ["Se", "2b", 0, 0.9516, 0.5], ["Se", "4c", 0.1146, 0.6126, 0.3391], ["Se", "4c", 0.1149, 0.6164, 0.824]], "relaxed_in": "r²SCAN+rVV10", "starting_structure": "a calculated one, made by putting other elements into a structure from the Materials Project or the Crystallography Open Database and relaxing it with the learned potential PET-OMat"}, "values": {"electronic_permittivity": null, "refractive_index": null, "principal_refractive_indices": null, "birefringence": null, "reflectance_below_the_gap": null, "electronic_polarisability_Å3_per_formula_unit": null, "electronic_permittivity_tensor": null, "born_charges_e": null}, "ground_state": {"method": "r²SCAN+rVV10", "program": "dft", "energy_above_hull_meV_per_atom": 1, "magnetic_order": "none"}, "notes_on_the_results": {"notes": ["The numbers that follow are only as calculated, and are too unsure to count as results. The response to a field didn't converge with the k-points of our usual mesh, and no finer one was run.", "Electronic permittivity ε∞, with the ions held: 8.78 along b, and from 8.51 to 13.60 in the plane of a and c, with a mean of 10.30. Well below the gap and above the vibrations, the mean gives a refractive index of 3.209, and the birefringence is 0.771.", "Born charges in e, as means over directions: Te +0.97 (principal values −1.31, +1.63 and +2.60), Se1 +0.07 (principal values −1.24, +0.64 and +0.80), Se2 −0.19 (principal values −1.20, +0.10 and +0.55), Se3 −0.34 (principal values −1.80, −0.28 and +1.08).", "Where the gap without exact exchange is narrow or closed, as it is here, HSE06's electronic permittivity can be far off.", "The remaining notes are on the crystal's structure and ground state.", "The crystal's relaxation began in space group P1 with 6 atoms in the primitive cell, and ended within 0.03 Å of the higher symmetry of space group C2."]}, "run_times": {"this_property": ["HSE06 single point (6 atoms, 50 k-points): 76 s on 16 vCPUs (Intel Xeon).", "HSE06 DFPT permittivity and Born charges with their ground state (6 atoms, 50 k-points): 12 min on 16 vCPUs (Intel Xeon).", "Together these used 3.7 vCPU-hours."]}}